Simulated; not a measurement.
{"property": "adsorption energy", "adsorbate": "SiCl4", "adsorbate_name": "silicon tetrachloride", "adsorbate_formula": "Cl4Si", "surface": "bare rutile SnO₂(110)", "series": ["Adsorption of the chlorosilanes on bare rutile SnO₂(110), changing the number of Cl", "Adsorption of the methylchlorosilanes on bare rutile SnO₂(110), changing the number of Cl", "Adsorption of the compounds SiX4 on bare rutile SnO₂(110), changing the ligands", "Adsorption of the compounds MCl4 on bare rutile SnO₂(110), changing the central atom M", "Adsorption of SiCl4 on bare oxides, changing the oxide", "Adsorption of SiCl4 on the bare (110) faces of rutile oxides, changing the metal", "Adsorption of SiCl4 on rutile SnO₂(110), changing how the surface is ended"], "definition": "The energy of the slab with one adsorbate, less those of the relaxed clean slab and the free adsorbate, so that a negative one means binding. It has no zero-point, thermal or spin–orbit term.", "method": "Plane-wave PAW DFT, with a dipole correction and Gaussian smearing of 0.01 eV, extrapolated to none. r²SCAN+rVV10 relaxed the slabs at a cutoff of 570 eV with the Γ point. rev-vdW-DF2, RPBE-D3, HSE06-D3 and ωB97M-V are self-consistent single points on those structures, at 510 eV (570 for ωB97M-V). D3 is the dftd3 library's, with zero damping for RPBE and Becke–Johnson damping for HSE06. The free adsorbate is in a box, at Γ. The DFT code's cutoffs are the middle of a smooth edge, and its single points have its search for lower electronic states. The slab's runs have no spin, and that with the adsorbate was tested for a magnetic state.", "slab": "The slab was cut from the bulk crystal, with 4 trilayers, of which the lowest 2 are held. Its back is bare and relaxed. Its cell has 96 O and 48 Sn, and one adsorbate on one side, which is 0.78 per nm².", "search": "The learned potential PET-MAD with D3 and another learned potential proposed poses from 208 starts and 48 further moves. DFT took a few steps in 12 trials, and went on to relax 4. The search was for the whole molecule, and didn't look for its reactions, whose products may lie much lower. Starts were put in contact, so a barrier may lie between the gas and a structure here.", "known_errors": "Against 25 measured energies of small molecules on bare MgO, TiO₂ and ZnO, r²SCAN+rVV10 passed our check. It missed them by 0.12 eV on average (20% of their mean), always binding too strongly, and changes between like cases by 0.08 eV (23%). The other methods' errors in the energies were 9% in rev-vdW-DF2, 17% in RPBE-D3, 24% in HSE06-D3 and 19% in ωB97M-V. None of those adsorbates had Cl or Si, so this case counts as unchecked. In 76 adsorptions of molecules on silicon and, less often, its oxide and nitride, mostly weak ones, the mean differences from our values corrected to CCSD(T) were 8% (0.05 eV) for r²SCAN+rVV10, 10% for rev-vdW-DF2, 12% for ωB97M-V, 15% for RPBE-D3 and 17% for HSE06-D3. In 70 random cases, two searches that were at least as thorough as this one differed by over 0.05 eV in five (by up to 1.2 eV, or about 50%), and in a sixth only one of them found a minimum with the molecule whole. So a lower structure is missed in a few per cent or more. In 25 cases, 1.3 to 2 times the area moved the energy by 0.02 eV on average (1%), and 0.19 at most. In 27 cases on nine crystalline faces, a slab half as thick again moved it by 0.01 eV on average (1%) and 0.08 at most, but on rutile TiO₂(110) the thickness moved it by up to 0.3 eV (12%).", "notes": ["Binding on this face changes with the number of layers. On the bare slab, split water is bound about 0.1 eV (6%) more weakly than with five or six."], "adsorption_energy_eV": {"r²SCAN+rVV10": -0.92, "rev-vdW-DF2": -0.7, "RPBE-D3": -0.58, "HSE06-D3": -1.03, "ωB97M-V": -1.01}, "agreement": "The 5 functionals agree on the sign. They span 0.45 eV, or 49% of r²SCAN+rVV10's value.", "lower_product_from_another_start": {"about": "So in r²SCAN+rVV10 the whole adsorbate is at best metastable. The barrier to this wasn't calculated and may be high, and other products may lie lower.", "binding": "It is split into Cl3Si (bonded to the surface's O and Sn) and Cl (bonded to the surface's Sn). Within the adsorbate 1 Si–Cl bond opened.", "energy_from_the_same_zero_eV": {"r²SCAN+rVV10": -2.9, "rev-vdW-DF2": -2.41, "RPBE-D3": -2.19, "HSE06-D3": -3.07, "ωB97M-V": -3.08}}, "log10_of_the_desorption_rate_per_s": {"about": "Only an estimate, which takes the binding energy for the barrier. Its prefactor of 1e16 per second is assumed, and could be off by two or three powers of ten. Each 0.1 eV of error in the energy is about another, and r²SCAN+rVV10 mostly binds too strongly, so the true rate is probably higher, and may lie outside the range. A reaction may come first.", "150 °C": {"r²SCAN+rVV10": 5, "range_over_the_functionals": [4, 9]}, "300 °C": {"r²SCAN+rVV10": 8, "range_over_the_functionals": [7, 11]}}, "in_r²SCAN+rVV10": {"geometry": {"about": "A bond here is a distance within 0.4 Å of the sum of two covalent radii, or 0.3 Å with H, and a partial one within about 0.7 Å.", "binding": "Its Cl is near enough to the surface's Sn for a long or partial bond.", "bonds_to_the_surface": {"adsorbate Cl (which had bonds to 1 Si) to surface Sn (which had bonds to 5 O)": {"ang": [2.91], "bond_index_ICOBI": [0.18]}}, "height_of_its_lowest_Cl_over_the_outermost_O_ang": 1.36, "its_most_changed_bonds_free_and_adsorbed_ang": {"Si–Cl": [[2.022, 1.987], [2.022, 2.056], [2.022, 2.056], [2.022, 2.009]]}, "largest_move_in_the_slab_but_for_H_ang": {"O": 0.08}, "shortest_distance_to_its_periodic_images_ang": 9.02}, "parts_of_the_energy_eV": {"straining_the_slab": 0.04, "straining_the_adsorbate": 0.05, "joining_the_two_in_those_shapes": -1.01}, "rVV10's_term_within_the_whole_eV": -0.44, "bader_charges_e": {"net_on_the_adsorbate's_atoms": 0.1, "at_its_closest_bonds_before_and_after": {"adsorbate Cl (which had bonds to 1 Si)": [-0.76, -0.73], "surface Sn (which had bonds to 5 O)": [2.53, 2.54]}}, "dipole_of_the_free_adsorbate_debye": 0.0, "shift_of_the_vacuum_level_on_adsorption_eV": -0.8, "vibrations": {"about": "Harmonic and unscaled. The slab is fixed. Modes against the surface are rough, and those under 100 cm⁻¹ aren't listed.", "free_per_cm": [614, 611, 611, 416, 218, 218, 218, 145, 145], "adsorbed_per_cm": [653, 599, 548, 408, 229, 227, 208, 160, 151], "change_of_zero_point_energy_on_adsorption_eV": 0.02}, "other_relaxed_structures": [{"binding": "Its Cl is near enough to the surface's Sn for a long or partial bond.", "closest_bonds": ["adsorbate Cl (which had bonds to 1 Si) to surface Sn (which had bonds to 5 O), 2.86 Å"], "energy_from_the_same_zero_eV": -0.76}], "structure": {"about": "In Å, from the slab's nearest atom, with z along the outward normal.", "cell_ang": [[11.709, 0.0, 0.0], [4.018, 10.997, 0.0], [0.0, 0.0, 34.0]], "adsorbate": ["Si 1.07 1.26 3.93", "Cl 1.64 0.45 5.67", "Cl 0.05 -0.19 2.90", "Cl -0.05 2.88 4.18", "Cl 2.80 1.71 2.90"], "nearest_atoms_of_the_slab": ["Sn 0.00 0.00 0.00", "Sn 2.62 1.83 0.00", "O 0.70 4.58 1.53", "O -1.92 2.74 1.53", "O 4.66 1.73 0.24", "O -0.61 -1.95 0.24", "O 2.03 -0.12 0.18", "O -2.04 0.10 0.24", "O 3.23 3.78 0.24", "O 4.53 -0.90 1.53", "O 1.92 -2.73 1.53", "O 0.60 1.94 0.25"]}}, "orbital_levels_from_the_vacuum_eV": {"about": "A thin slab's edges differ from a thick crystal's, and may be those of either face. An empty level within 1.2 eV of the vacuum is left out.", "r²SCAN+rVV10": {"clean_slab_over_the_whole_zone": {"highest_filled": -7.83, "lowest_empty": -6.4}, "free_adsorbate": {"highest_filled": -8.47, "lowest_empty": -1.39}, "with_the_adsorbate_on_the_mesh": {"highest_filled": -7.06, "lowest_empty": -5.57, "shares_of_those_on_the_adsorbate": [0.0, 0.01]}}, "HSE06": {"clean_slab_over_the_whole_zone": {"highest_filled": -8.64, "lowest_empty": -6.22}, "free_adsorbate": {"highest_filled": -9.15, "lowest_empty": -1.26}, "with_the_adsorbate_on_the_mesh": {"highest_filled": -7.89, "lowest_empty": -5.41, "shares_of_those_on_the_adsorbate": [0.0, 0.01]}}}, "runs_below": "They are those on the slab with its adsorbate, and any that ran out of memory. The references' had like inputs, and are left out with their warnings. The first steps were stopped after six on purpose, which the DFT code can call a failure.", "run_times": ["relaxations with a learned potential, and not DFT (149 atoms): 29 s on one shared H100.", "search for poses with the learned potential PET-MAD-S 1.6.0 and D3 (149 atoms): 1,757 s on 16 vCPUs (AMD EPYC).", "r²SCAN+rVV10 first steps from several poses in the DFT code, 4 runs (149 atoms): 191 to 469 s each on 8 vCPUs (AMD EPYC).", "r²SCAN+rVV10 relaxation, 4 runs (149 atoms): 69 to 204 s each on 8 vCPUs (AMD EPYC).", "r²SCAN+rVV10 forces at displaced structures, for vibrations, in the DFT code (149 atoms): 1,748 s on 8 vCPUs (AMD EPYC).", "run in the DFT code that needed more memory, 3 runs: 92 to 173 s each on 8 vCPUs (AMD EPYC).", "r²SCAN+rVV10 single point, 3 runs (149 atoms): 141 to 229 s each on 16 vCPUs (AMD EPYC, Intel Xeon).", "rev-vdW-DF2 and RPBE single points, 2 runs (149 atoms): 76 to 90 s each on 8 vCPUs (AMD EPYC).", "HSE06 single point, 2 runs (149 atoms): 18 s each on one H200.", "ωB97M-V single point, 2 runs (149 atoms): 23 to 30 s each on one H200."]}